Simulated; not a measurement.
{"series": "the step Si–Si + HF → Si–F + H–Si, at the O vacancy of amorphous SiO₂ in a stack of SiO₂ on strained Si₀.₅Ge₀.₅(001), by its depth at interface 1, strained Si₀.₅Ge₀.₅(001) under SiO₂", "what_changes": "its depth, and with it the local bonds and strain, which differ from site to site", "about": "These values are gathered from the members' own records, and the series may have further members that aren't given here. A pair of members is compared in the methods that have both. The methods disagree on it if two put it in opposite orders, each by more than any stated margin, and it's otherwise too close to tell if one is within that margin. Signs are counted likewise. A percentage is null where the mean size is within the margin. Agreement between methods doesn't show that they're right.", "quantities": [{"quantity": "the barrier from the start, in eV", "methods_and_checks": ["Plane-wave PAW DFT, with waves that fade out about a cutoff of 510 eV and end at 561, the one k-point (¼, ¼, ¼) and 0.01 eV of Gaussian smearing. A learned potential proposed each route, and r²SCAN and HSE06 each relaxed its ends and its elastic band, unless a member's note says otherwise. The other hybrids are single points on HSE06's path, and the other functionals on r²SCAN's. Each member has its own lowest route, so the partner atoms can differ, as well as what the series changes. A route has a start and an end. Each is this route's own local minimum, with the reactants or the products side by side, and their lowest form can lie well under it. A site alone was relaxed once from the clean stack's structure, with no search for lower forms. Against 10 measured activation energies of H₂'s reaction with dangling bonds and of the H's loss, with zero-point terms, HSE06 was 0.35 eV off on average (16% of their size). That missed our marks, but beat predicting no change between like cases. The others' mean misses were: HISS 0.36 eV (17%), r²SCAN 0.39 eV (18%). At the Si and Ge of a channel, its barriers counted from H₂ in the gas were on average 0.33 eV too low (21%), and its energies to free an H atom 0.48 eV too high (18%). Some of the measured barriers count from H₂ dissolved in the oxide, which could move that first error by 0.1 eV (6%) either way. Those are all in Si, SiGe, SiC or SiO₂, and no other material's, passivant's or step's energy was checked. On SiO₂ on strained Si₀.₅Ge₀.₅(001): The disorder of so small a cell leaves a built-in field of about 0.5 V/nm in the film, in HSE06, which shifts its levels with depth."], "members": [{"member": "at a depth of -0.9 Å (O208, which was bonded to two O, one Ge and one Si)", "note": "In r²SCAN another route's start, with the reactants placed otherwise, lies 0.17 eV under this one's, so the barrier from there is that much higher.", "HSE06": 0.78, "HISS": 0.86, "r²SCAN": 0.75, "r²SCAN+rVV10": 0.75, "RPBE": 0.78}, {"member": "at a depth of 0.1 Å (O203, which was bonded to four O)", "HSE06": 1.72, "HISS": 1.83, "r²SCAN": 1.59, "r²SCAN+rVV10": 1.59, "RPBE": 1.62}, {"member": "at a depth of 2.0 Å (O200, which was bonded to four O)", "note": "In HSE06 and r²SCAN the program warned that an end may lie above its minimum, which would make the barrier from it too low. In HSE06 the path from the start has to climb at least 1.44 eV out of a well past the top, which is more than its barrier. So no rate is given that way. In HSE06 the path passes a well of at least 1.44 eV, so it is more than one step, and only one of its tops was climbed. In HSE06 the path dips at least 0.88 eV under its end on that side of the top, so the barrier from that dip is higher. In r²SCAN the path passes a well of at least 0.78 eV, so it is more than one step, and only one of its tops was climbed. In r²SCAN the path dips at least 0.66 eV under its end on that side of the top, so the barrier from that dip is higher. In r²SCAN another route's end, with the products placed otherwise, lies 0.75 eV under this one's, so the barrier from there is that much higher.", "HSE06": 1.16, "HISS": 1.19, "r²SCAN": 1.06, "r²SCAN+rVV10": 1.07, "RPBE": 1.13}, {"member": "at a depth of 5.7 Å (O153, which was bonded to four O)", "note": "In r²SCAN another route's start, with the reactants placed otherwise, lies 0.23 eV under this one's, so the barrier from there is that much higher.", "HSE06": 1.31, "HISS": 1.35, "r²SCAN": 1.22, "r²SCAN+rVV10": 1.24, "RPBE": 1.3}], "agreement": {"margin": 0.05, "all methods": {"on_each_member's_sign": {"agree": 4, "disagree": 0}, "on_each_pair's_order": {"agree": 6, "disagree": 0}}, "HISS against HSE06": {"on_each_member's_sign": {"agree": 4, "disagree": 0}, "on_each_pair's_order": {"agree": 6, "disagree": 0}, "mean_difference": 0.065, "mean_absolute_difference_as_percent_of_the_mean_size": 5.2, "mean_absolute_difference_in_changes_between_members_as_percent_of_their_mean_size": 9.4}, "r²SCAN against HSE06": {"on_each_member's_sign": {"agree": 4, "disagree": 0}, "on_each_pair's_order": {"agree": 6, "disagree": 0}, "mean_difference": -0.0875, "mean_absolute_difference_as_percent_of_the_mean_size": 7.0, "mean_absolute_difference_in_changes_between_members_as_percent_of_their_mean_size": 10.4}, "r²SCAN+rVV10 against HSE06": {"on_each_member's_sign": {"agree": 4, "disagree": 0}, "on_each_pair's_order": {"agree": 6, "disagree": 0}, "mean_difference": -0.08, "mean_absolute_difference_as_percent_of_the_mean_size": 6.4, "mean_absolute_difference_in_changes_between_members_as_percent_of_their_mean_size": 10.8}, "RPBE against HSE06": {"on_each_member's_sign": {"agree": 4, "disagree": 0}, "on_each_pair's_order": {"agree": 6, "disagree": 0}, "mean_difference": -0.035, "mean_absolute_difference_as_percent_of_the_mean_size": 2.8, "mean_absolute_difference_in_changes_between_members_as_percent_of_their_mean_size": 10.8}}}, {"quantity": "the reverse barrier, in eV", "methods_and_checks": ["Plane-wave PAW DFT, with waves that fade out about a cutoff of 510 eV and end at 561, the one k-point (¼, ¼, ¼) and 0.01 eV of Gaussian smearing. A learned potential proposed each route, and r²SCAN and HSE06 each relaxed its ends and its elastic band, unless a member's note says otherwise. The other hybrids are single points on HSE06's path, and the other functionals on r²SCAN's. Each member has its own lowest route, so the partner atoms can differ, as well as what the series changes. A route has a start and an end. Each is this route's own local minimum, with the reactants or the products side by side, and their lowest form can lie well under it. A site alone was relaxed once from the clean stack's structure, with no search for lower forms. Against 10 measured activation energies of H₂'s reaction with dangling bonds and of the H's loss, with zero-point terms, HSE06 was 0.35 eV off on average (16% of their size). That missed our marks, but beat predicting no change between like cases. The others' mean misses were: HISS 0.36 eV (17%), r²SCAN 0.39 eV (18%). At the Si and Ge of a channel, its barriers counted from H₂ in the gas were on average 0.33 eV too low (21%), and its energies to free an H atom 0.48 eV too high (18%). Some of the measured barriers count from H₂ dissolved in the oxide, which could move that first error by 0.1 eV (6%) either way. Those are all in Si, SiGe, SiC or SiO₂, and no other material's, passivant's or step's energy was checked. On SiO₂ on strained Si₀.₅Ge₀.₅(001): The disorder of so small a cell leaves a built-in field of about 0.5 V/nm in the film, in HSE06, which shifts its levels with depth."], "members": [{"member": "at a depth of -0.9 Å (O208, which was bonded to two O, one Ge and one Si)", "note": "In r²SCAN another route's start, with the reactants placed otherwise, lies 0.17 eV under this one's, so the barrier from there is that much higher.", "HSE06": 2.4, "HISS": 2.69, "r²SCAN": 2.43, "r²SCAN+rVV10": 2.4, "RPBE": 2.05}, {"member": "at a depth of 0.1 Å (O203, which was bonded to four O)", "HSE06": 2.97, "HISS": 3.3, "r²SCAN": 2.88, "r²SCAN+rVV10": 2.85, "RPBE": 2.37}, {"member": "at a depth of 2.0 Å (O200, which was bonded to four O)", "note": "In HSE06 and r²SCAN the program warned that an end may lie above its minimum, which would make the barrier from it too low. In HSE06 the path from the start has to climb at least 1.44 eV out of a well past the top, which is more than its barrier. So no rate is given that way. In HSE06 the path passes a well of at least 1.44 eV, so it is more than one step, and only one of its tops was climbed. In HSE06 the path dips at least 0.88 eV under its end on that side of the top, so the barrier from that dip is higher. In r²SCAN the path passes a well of at least 0.78 eV, so it is more than one step, and only one of its tops was climbed. In r²SCAN the path dips at least 0.66 eV under its end on that side of the top, so the barrier from that dip is higher. In r²SCAN another route's end, with the products placed otherwise, lies 0.75 eV under this one's, so the barrier from there is that much higher.", "HSE06": 1.69, "HISS": 1.95, "r²SCAN": 1.68, "r²SCAN+rVV10": 1.65, "RPBE": 1.49}, {"member": "at a depth of 5.7 Å (O153, which was bonded to four O)", "note": "In r²SCAN another route's start, with the reactants placed otherwise, lies 0.23 eV under this one's, so the barrier from there is that much higher.", "HSE06": 3.86, "HISS": 4.36, "r²SCAN": 3.76, "r²SCAN+rVV10": 3.73, "RPBE": 3.04}], "agreement": {"margin": 0.05, "all methods": {"on_each_member's_sign": {"agree": 4, "disagree": 0}, "on_each_pair's_order": {"agree": 6, "disagree": 0}}, "HISS against HSE06": {"on_each_member's_sign": {"agree": 4, "disagree": 0}, "on_each_pair's_order": {"agree": 6, "disagree": 0}, "mean_difference": 0.345, "mean_absolute_difference_as_percent_of_the_mean_size": 12.6, "mean_absolute_difference_in_changes_between_members_as_percent_of_their_mean_size": 10.7}, "r²SCAN against HSE06": {"on_each_member's_sign": {"agree": 4, "disagree": 0}, "on_each_pair's_order": {"agree": 6, "disagree": 0}, "mean_difference": -0.0425, "mean_absolute_difference_as_percent_of_the_mean_size": 2.1, "mean_absolute_difference_in_changes_between_members_as_percent_of_their_mean_size": 6.6}, "r²SCAN+rVV10 against HSE06": {"on_each_member's_sign": {"agree": 4, "disagree": 0}, "on_each_pair's_order": {"agree": 6, "disagree": 0}, "mean_difference": -0.0725, "mean_absolute_difference_as_percent_of_the_mean_size": 2.7, "mean_absolute_difference_in_changes_between_members_as_percent_of_their_mean_size": 6.6}, "RPBE against HSE06": {"on_each_member's_sign": {"agree": 4, "disagree": 0}, "on_each_pair's_order": {"agree": 6, "disagree": 0}, "mean_difference": -0.492, "mean_absolute_difference_as_percent_of_the_mean_size": 18.0, "mean_absolute_difference_in_changes_between_members_as_percent_of_their_mean_size": 29.8}}}, {"quantity": "the reaction energy, in eV", "methods_and_checks": ["Plane-wave PAW DFT, with waves that fade out about a cutoff of 510 eV and end at 561, the one k-point (¼, ¼, ¼) and 0.01 eV of Gaussian smearing. A learned potential proposed each route, and r²SCAN and HSE06 each relaxed its ends and its elastic band, unless a member's note says otherwise. The other hybrids are single points on HSE06's path, and the other functionals on r²SCAN's. Each member has its own lowest route, so the partner atoms can differ, as well as what the series changes. A route has a start and an end. Each is this route's own local minimum, with the reactants or the products side by side, and their lowest form can lie well under it. A site alone was relaxed once from the clean stack's structure, with no search for lower forms. Against 10 measured activation energies of H₂'s reaction with dangling bonds and of the H's loss, with zero-point terms, HSE06 was 0.35 eV off on average (16% of their size). That missed our marks, but beat predicting no change between like cases. The others' mean misses were: HISS 0.36 eV (17%), r²SCAN 0.39 eV (18%). At the Si and Ge of a channel, its barriers counted from H₂ in the gas were on average 0.33 eV too low (21%), and its energies to free an H atom 0.48 eV too high (18%). Some of the measured barriers count from H₂ dissolved in the oxide, which could move that first error by 0.1 eV (6%) either way. Those are all in Si, SiGe, SiC or SiO₂, and no other material's, passivant's or step's energy was checked. On SiO₂ on strained Si₀.₅Ge₀.₅(001): The disorder of so small a cell leaves a built-in field of about 0.5 V/nm in the film, in HSE06, which shifts its levels with depth."], "members": [{"member": "at a depth of -0.9 Å (O208, which was bonded to two O, one Ge and one Si)", "note": "In r²SCAN another route's start, with the reactants placed otherwise, lies 0.17 eV under this one's, so the barrier from there is that much higher.", "HSE06": -1.62, "HISS": -1.83, "r²SCAN": -1.68, "r²SCAN+rVV10": -1.65, "RPBE": -1.26}, {"member": "at a depth of 0.1 Å (O203, which was bonded to four O)", "HSE06": -1.25, "HISS": -1.48, "r²SCAN": -1.29, "r²SCAN+rVV10": -1.26, "RPBE": -0.76}, {"member": "at a depth of 2.0 Å (O200, which was bonded to four O)", "note": "In HSE06 and r²SCAN the program warned that an end may lie above its minimum, which would make the barrier from it too low. In HSE06 the path from the start has to climb at least 1.44 eV out of a well past the top, which is more than its barrier. So no rate is given that way. In HSE06 the path passes a well of at least 1.44 eV, so it is more than one step, and only one of its tops was climbed. In HSE06 the path dips at least 0.88 eV under its end on that side of the top, so the barrier from that dip is higher. In r²SCAN the path passes a well of at least 0.78 eV, so it is more than one step, and only one of its tops was climbed. In r²SCAN the path dips at least 0.66 eV under its end on that side of the top, so the barrier from that dip is higher. In r²SCAN another route's end, with the products placed otherwise, lies 0.75 eV under this one's, so the barrier from there is that much higher.", "HSE06": -0.54, "HISS": -0.75, "r²SCAN": -0.62, "r²SCAN+rVV10": -0.58, "RPBE": -0.36}, {"member": "at a depth of 5.7 Å (O153, which was bonded to four O)", "note": "In r²SCAN another route's start, with the reactants placed otherwise, lies 0.23 eV under this one's, so the barrier from there is that much higher.", "HSE06": -2.55, "HISS": -3.01, "r²SCAN": -2.54, "r²SCAN+rVV10": -2.49, "RPBE": -1.73}], "agreement": {"margin": 0.05, "all methods": {"on_each_member's_sign": {"agree": 4, "disagree": 0}, "on_each_pair's_order": {"agree": 6, "disagree": 0}}, "HISS against HSE06": {"on_each_member's_sign": {"agree": 4, "disagree": 0}, "on_each_pair's_order": {"agree": 6, "disagree": 0}, "mean_difference": -0.277, "mean_absolute_difference_as_percent_of_the_mean_size": 18.6, "mean_absolute_difference_in_changes_between_members_as_percent_of_their_mean_size": 12.0}, "r²SCAN against HSE06": {"on_each_member's_sign": {"agree": 4, "disagree": 0}, "on_each_pair's_order": {"agree": 6, "disagree": 0}, "mean_difference": -0.0425, "mean_absolute_difference_as_percent_of_the_mean_size": 3.2, "mean_absolute_difference_in_changes_between_members_as_percent_of_their_mean_size": 4.5}, "r²SCAN+rVV10 against HSE06": {"on_each_member's_sign": {"agree": 4, "disagree": 0}, "on_each_pair's_order": {"agree": 6, "disagree": 0}, "mean_difference": -0.005, "mean_absolute_difference_as_percent_of_the_mean_size": 2.3, "mean_absolute_difference_in_changes_between_members_as_percent_of_their_mean_size": 5.0}, "RPBE against HSE06": {"on_each_member's_sign": {"agree": 4, "disagree": 0}, "on_each_pair's_order": {"agree": 6, "disagree": 0}, "mean_difference": 0.463, "mean_absolute_difference_as_percent_of_the_mean_size": 31.0, "mean_absolute_difference_in_changes_between_members_as_percent_of_their_mean_size": 32.0}}}, {"quantity": "the top's height over the separated reactants, with the site neutral, any molecule in the gas and any carrier at the band edge of Si₀.₅Ge₀.₅, in eV", "methods_and_checks": ["Plane-wave PAW DFT, with waves that fade out about a cutoff of 510 eV and end at 561, the one k-point (¼, ¼, ¼) and 0.01 eV of Gaussian smearing. A learned potential proposed each route, and r²SCAN and HSE06 each relaxed its ends and its elastic band, unless a member's note says otherwise. The other hybrids are single points on HSE06's path, and the other functionals on r²SCAN's. Each member has its own lowest route, so the partner atoms can differ, as well as what the series changes. A route has a start and an end. Each is this route's own local minimum, with the reactants or the products side by side, and their lowest form can lie well under it. A site alone was relaxed once from the clean stack's structure, with no search for lower forms. Against 10 measured activation energies of H₂'s reaction with dangling bonds and of the H's loss, with zero-point terms, HSE06 was 0.35 eV off on average (16% of their size). That missed our marks, but beat predicting no change between like cases. The others' mean misses were: HISS 0.36 eV (17%), r²SCAN 0.39 eV (18%). At the Si and Ge of a channel, its barriers counted from H₂ in the gas were on average 0.33 eV too low (21%), and its energies to free an H atom 0.48 eV too high (18%). Some of the measured barriers count from H₂ dissolved in the oxide, which could move that first error by 0.1 eV (6%) either way. Those are all in Si, SiGe, SiC or SiO₂, and no other material's, passivant's or step's energy was checked. On SiO₂ on strained Si₀.₅Ge₀.₅(001): The disorder of so small a cell leaves a built-in field of about 0.5 V/nm in the film, in HSE06, which shifts its levels with depth."], "members": [{"member": "at a depth of -0.9 Å (O208, which was bonded to two O, one Ge and one Si)", "note": "In r²SCAN another route's start, with the reactants placed otherwise, lies 0.17 eV under this one's, so the barrier from there is that much higher.", "HSE06": 0.95, "HISS": 0.97, "r²SCAN": 0.72, "r²SCAN+rVV10": 0.57, "RPBE": 1.26}, {"member": "at a depth of 2.0 Å (O200, which was bonded to four O)", "note": "In HSE06 and r²SCAN the program warned that an end may lie above its minimum, which would make the barrier from it too low. In HSE06 the path from the start has to climb at least 1.44 eV out of a well past the top, which is more than its barrier. So no rate is given that way. In HSE06 the path passes a well of at least 1.44 eV, so it is more than one step, and only one of its tops was climbed. In HSE06 the path dips at least 0.88 eV under its end on that side of the top, so the barrier from that dip is higher. In r²SCAN the path passes a well of at least 0.78 eV, so it is more than one step, and only one of its tops was climbed. In r²SCAN the path dips at least 0.66 eV under its end on that side of the top, so the barrier from that dip is higher. In r²SCAN another route's end, with the products placed otherwise, lies 0.75 eV under this one's, so the barrier from there is that much higher.", "HSE06": 1.15, "HISS": 1.13, "r²SCAN": 0.85, "r²SCAN+rVV10": 0.7, "RPBE": 1.52}, {"member": "at a depth of 5.7 Å (O153, which was bonded to four O)", "note": "In r²SCAN another route's start, with the reactants placed otherwise, lies 0.23 eV under this one's, so the barrier from there is that much higher.", "HSE06": 1.48, "HISS": 1.45, "r²SCAN": 1.17, "r²SCAN+rVV10": 1.02, "RPBE": 1.88}], "agreement": {"margin": 0.05, "all methods": {"on_each_member's_sign": {"agree": 3, "disagree": 0}, "on_each_pair's_order": {"agree": 3, "disagree": 0}}, "HISS against HSE06": {"on_each_member's_sign": {"agree": 3, "disagree": 0}, "on_each_pair's_order": {"agree": 3, "disagree": 0}, "mean_difference": -0.01, "mean_absolute_difference_as_percent_of_the_mean_size": 2.0, "mean_absolute_difference_in_changes_between_members_as_percent_of_their_mean_size": 9.4}, "r²SCAN against HSE06": {"on_each_member's_sign": {"agree": 3, "disagree": 0}, "on_each_pair's_order": {"agree": 3, "disagree": 0}, "mean_difference": -0.28, "mean_absolute_difference_as_percent_of_the_mean_size": 23.5, "mean_absolute_difference_in_changes_between_members_as_percent_of_their_mean_size": 15.1}, "r²SCAN+rVV10 against HSE06": {"on_each_member's_sign": {"agree": 3, "disagree": 0}, "on_each_pair's_order": {"agree": 3, "disagree": 0}, "mean_difference": -0.43, "mean_absolute_difference_as_percent_of_the_mean_size": 36.0, "mean_absolute_difference_in_changes_between_members_as_percent_of_their_mean_size": 15.1}, "RPBE against HSE06": {"on_each_member's_sign": {"agree": 3, "disagree": 0}, "on_each_pair's_order": {"agree": 3, "disagree": 0}, "mean_difference": 0.36, "mean_absolute_difference_as_percent_of_the_mean_size": 30.2, "mean_absolute_difference_in_changes_between_members_as_percent_of_their_mean_size": 17.0}}}]}